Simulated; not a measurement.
{"material": "amorphous SiO₂/largely crystalline HfO₂ with an oxide layer of W", "family": "dipole layers between amorphous silica and largely crystalline hafnia", "design": {"dopant": "W", "codopant": null, "share": 50}, "added_cations_1e14_per_cm2": {"W": 7.26}, "method": "Learned potentials made this structure. NEP89 quenched the two films, and PET-MAD relaxed them, and then, with every mass set to 25 u, melted the middle of the stack at 5000 K, held it at 3200 K for 4.5 ps, cooled it to 1400 K in 9 ps and then to 100 K, and relaxed it. r²SCAN at 500 eV (PAW, Γ point, dipole correction) then relaxed it for up to 12 steps, towards 0.12 eV/Å. Atoms tagged 0 stayed where the potentials put them, and those tagged 2 moved as one body. The undoped stacks' and crystalline oxides' values were calculated beforehand in the DFT code, with the same PAW files. A threshold shift is the vacuum step of a blank, which is the same stack with a layer of HfO₂, less this stack's.", "check_against_measurements": "This method missed its check: for six elements, differences between mean shifts were 0.32 V off, where 0.25 was allowed and predicting no change gives 0.44. That supports a large change's direction, and not its size. The other quantities are unchecked. No measured shift was compared for W.", "limits": "There is no silicon channel, gate metal or fixed charge, and the layer was put at the interface by hand. The potentials have no explicit long-range electrostatics. PET-MAD's energies favour large dipoles more than r²SCAN's do, so it probably exaggerates differences between layers. The slab's free faces can set its gap. The melt's height is fixed by an assumed volume for each oxide, which the added thickness mostly repeats.", "note": "This is one small glass. Its step scatters from glass to glass by 0.6 to 1.2 V, depending on the layer, so only the mean of many is a prediction. A state's shares are as the DFT code divides it among the atoms, and another division would give other shares.", "zero_of_the_shifts": "The blank only adds HfO₂ to HfO₂, which should shift nothing, yet its vacuum step lies 0.26 ± 0.05 V from that of the stack with no layer, for an unknown cause. So the zero of these shifts is unsure by about that much, and those from the blank were mostly more negative than the measured ones. This layer's mean shift is negative from the blank and positive from the stack with no layer, so the calculation doesn't show which way it moves a threshold.", "threshold_shift_of_all_cells_V": {"mean": -0.239, "standard_error": 0.08, "cells": 127, "mean_from_the_stack_with_no_layer": 0.022}, "r2SCAN": {"vacuum_step_hafnia_less_silica_eV": -1.737, "slab_gap_eV": 3.162, "highest_filled_state_shares": {"O": 0.96, "Si": 0.0, "Hf": 0.02, "W": 0.02}, "lowest_empty_state_shares": {"O": 0.39, "Si": 0.0, "Hf": 0.02, "W": 0.59}, "threshold_shift_V": 0.634, "largest_force_left_eV_per_angstrom": 0.113, "dopants": {"W": {"effective_coordination_number": 4.26, "oxygen_bond_angstrom": 1.819, "share_of_its_oxygens_on_Si": 0.14, "share_of_its_oxygens_on_Hf": 0.31}}, "Si_O_Si_bridges": 46, "oxygens_on_one_Si": 4, "O_O_bonds": 0}, "structure_from_the_learned_potentials": {"cell_angstrom": [10.5, 10.5, 31.0], "elements": "O Si O Si O O Si Si O Si O Si O O O O Si O O O O Si Si O O O Si O O O O O Si O O O O Si O O O O Si O O Si Si Si O O O Si O O Si O O O O O O Si Si O O O O O Si Si Si Si O O O O O Hf O Hf O Hf O O O O Hf O O O Hf O O O Hf Hf O O O O O Hf O O O Hf O O O O O Hf Hf Hf Hf Hf Hf O O Hf O O O O Hf Hf O Hf O O Hf O Hf O O O O Hf Hf Hf O O O O W O O O O O O O O O O W W O O W O O O O O O O O O O W O O W W W", "tags": "11000111100000111010100001100110101010001001010000001100100111111111110012121112111122121221121111122122122212211212212221221212222211112212121111111111111111111111111111111111", "positions_angstrom": [[9.428, 1.553, 14.917], [7.776, 3.661, 10.809], [5.775, 4.204, 5.735], [0.482, 7.724, 6.378], [7.397, 4.171, 7.745], [2.933, 3.681, 10.132], [5.396, 10.32, 11.19], [4.539, 7.618, 12.008], [7.587, 3.459, 12.411], [7.151, 4.893, 6.298], [1.87, 5.605, 8.613], [2.647, 4.184, 8.624], [4.549, 8.046, 6.636], [10.038, 4.964, 7.609], [7.043, 2.591, 9.85], [7.23, 5.099, 10.322], [6.535, 6.471, 9.912], [0.224, 9.252, 5.834], [7.696, 7.61, 9.804], [6.677, 8.81, 7.749], [5.42, 1.247, 11.996], [1.114, 0.074, 6.286], [10.056, 5.0, 5.978], [2.691, 8.866, 8.539], [0.391, 0.531, 7.654], [0.176, 8.797, 14.055], [2.176, 3.108, 11.449], [0.072, 7.45, 7.953], [1.223, 1.496, 5.505], [10.364, 5.98, 10.203], [10.172, 0.284, 12.43], [8.544, 4.627, 5.474], [2.805, 9.196, 10.135], [0.797, 4.043, 5.498], [1.368, 1.813, 11.013], [3.434, 2.932, 5.789], [6.674, 10.03, 10.163], [5.918, 7.465, 7.267], [4.088, 4.281, 7.888], [10.306, 6.548, 5.496], [4.401, 6.583, 13.28], [8.363, 1.619, 7.839], [0.286, 5.98, 8.634], [9.391, 3.669, 10.629], [2.669, 10.062, 6.339], [8.089, 4.61, 13.469], [9.507, 0.617, 8.462], [7.537, 9.067, 9.094], [5.611, 6.534, 8.559], [2.092, 7.518, 6.326], [8.942, 9.605, 8.566], [4.738, 3.371, 6.692], [1.592, 0.938, 14.242], [9.765, 0.962, 9.999], [7.131, 2.637, 8.229], [1.788, 3.089, 7.751], [6.825, 5.58, 13.849], [5.706, 2.26, 7.462], [6.842, 6.506, 6.33], [4.538, 4.964, 15.326], [4.013, 10.281, 10.305], [0.437, 0.536, 11.009], [5.214, 5.265, 13.84], [5.133, 3.828, 13.099], [3.144, 2.538, 12.59], [3.172, 7.948, 11.151], [5.516, 6.758, 11.089], [1.344, 9.76, 10.584], [4.664, 2.248, 13.091], [10.217, 4.859, 11.385], [1.808, 2.898, 6.114], [3.081, 8.616, 6.974], [9.912, 6.29, 19.281], [2.03, 9.192, 25.522], [5.554, 2.978, 21.705], [5.53, 9.19, 25.518], [5.346, 8.259, 21.316], [0.201, 7.074, 21.423], [8.932, 8.178, 21.739], [3.781, 2.792, 25.084], [9.054, 2.986, 21.569], [3.847, 1.813, 21.411], [7.233, 5.722, 20.017], [1.825, 5.647, 21.614], [3.783, 4.262, 23.694], [7.282, 4.26, 23.702], [5.586, 4.422, 20.208], [2.039, 6.749, 25.467], [2.206, 8.184, 21.556], [0.28, 4.265, 23.706], [7.28, 2.788, 25.089], [0.29, 8.659, 20.17], [8.581, 3.96, 14.878], [9.03, 6.748, 25.474], [3.804, 7.013, 21.417], [0.298, 1.959, 21.38], [3.792, 0.365, 20.044], [3.848, 5.705, 19.956], [7.254, 3.23, 19.846], [2.034, 3.94, 25.514], [7.284, 1.535, 23.503], [5.68, 9.918, 19.929], [3.789, 6.79, 23.508], [0.273, 1.539, 23.508], [7.281, 8.544, 19.865], [5.533, 5.379, 23.99], [0.278, 9.51, 23.709], [7.283, 6.788, 23.512], [3.889, 3.157, 19.827], [3.779, 9.51, 23.702], [9.028, 3.939, 25.522], [7.31, 1.876, 21.418], [2.25, 4.327, 20.008], [3.782, 8.041, 25.095], [2.07, 9.693, 20.192], [0.28, 8.043, 25.102], [9.03, 5.38, 23.998], [1.902, 0.44, 21.824], [5.532, 1.496, 25.454], [7.28, 8.04, 25.098], [3.779, 1.535, 23.503], [9.141, 0.448, 21.87], [7.282, 9.507, 23.704], [5.532, 6.746, 25.468], [8.97, 9.644, 20.282], [0.279, 2.792, 25.092], [5.616, 0.43, 21.793], [5.531, 0.124, 23.985], [0.282, 6.791, 23.517], [9.028, 9.191, 25.526], [2.029, 0.127, 23.991], [5.528, 3.938, 25.515], [7.159, 7.149, 21.381], [4.183, 2.504, 16.856], [1.775, 9.917, 18.14], [9.194, 5.618, 21.761], [2.029, 1.5, 25.459], [9.029, 0.128, 23.992], [8.911, 4.415, 20.017], [2.033, 5.381, 23.992], [2.096, 2.943, 21.563], [9.026, 1.497, 25.465], [7.652, 6.879, 17.609], [5.527, 5.704, 21.905], [5.356, 0.695, 16.272], [0.18, 0.705, 19.675], [1.137, 4.281, 11.907], [9.912, 7.043, 16.159], [4.444, 7.226, 16.953], [7.418, 0.52, 19.966], [1.356, 6.197, 14.365], [9.313, 5.362, 12.665], [6.54, 10.212, 15.55], [9.163, 1.35, 17.437], [9.293, 9.081, 18.172], [1.041, 7.626, 15.214], [0.415, 0.618, 17.681], [3.926, 10.037, 16.494], [5.718, 0.359, 18.043], [0.051, 0.259, 14.271], [4.815, 1.564, 14.549], [5.247, 9.073, 12.267], [8.817, 3.944, 17.628], [0.195, 10.107, 16.131], [6.822, 2.339, 16.376], [5.503, 4.599, 18.065], [0.33, 3.607, 19.854], [2.631, 4.62, 17.83], [3.626, 8.534, 19.109], [1.285, 1.996, 17.23], [4.164, 4.242, 16.995], [2.648, 8.445, 15.237], [1.646, 7.436, 17.173], [3.249, 8.407, 17.231], [8.516, 2.756, 16.351], [9.265, 7.313, 17.83]]}, "structure_after_r2SCAN": {"cell_angstrom": [10.5, 10.5, 31.0], "elements": "O Si O Si O O Si Si O Si O Si O O O O Si O O O O Si Si O O O Si O O O O O Si O O O O Si O O O O Si O O Si Si Si O O O Si O O Si O O O O O O Si Si O O O O O Si Si Si Si O O O O O Hf O Hf O Hf O O O O Hf O O O Hf O O O Hf Hf O O O O O Hf O O O Hf O O O O O Hf Hf Hf Hf Hf Hf O O Hf O O O O Hf Hf O Hf O O Hf O Hf O O O O Hf Hf Hf O O O O W O O O O O O O O O O W W O O W O O O O O O O O O O W O O W W W", "tags": "11000111100000111010100001100110101010001001010000001100100111111111110012121112111122121221121111122122122212211212212221221212222211112212121111111111111111111111111111111111", "positions_angstrom": [[9.588, 1.827, 14.829], [7.797, 3.693, 10.802], [5.775, 4.204, 5.735], [0.482, 7.724, 6.378], [7.397, 4.171, 7.745], [2.97, 3.736, 10.134], [5.399, 10.402, 11.126], [4.548, 7.736, 11.982], [7.674, 3.506, 12.421], [7.151, 4.893, 6.298], [1.87, 5.605, 8.613], [2.647, 4.184, 8.624], [4.549, 8.046, 6.636], [10.038, 4.964, 7.609], [7.067, 2.612, 9.853], [7.191, 5.118, 10.358], [6.53, 6.495, 9.912], [0.224, 9.252, 5.834], [7.708, 7.611, 9.792], [6.677, 8.81, 7.749], [5.438, 1.358, 11.87], [1.114, 0.074, 6.286], [10.056, 5.0, 5.978], [2.691, 8.866, 8.539], [0.391, 0.531, 7.654], [0.333, 9.04, 13.869], [2.205, 3.173, 11.439], [0.072, 7.45, 7.953], [1.223, 1.496, 5.505], [10.38, 6.038, 10.191], [10.147, 0.463, 12.354], [8.544, 4.627, 5.474], [2.804, 9.256, 10.111], [0.797, 4.043, 5.498], [1.439, 1.864, 10.974], [3.434, 2.932, 5.789], [6.68, 10.06, 10.129], [5.918, 7.465, 7.267], [4.088, 4.281, 7.888], [10.306, 6.548, 5.496], [4.426, 6.71, 13.253], [8.363, 1.619, 7.839], [0.286, 5.98, 8.634], [9.407, 3.729, 10.592], [2.669, 10.062, 6.339], [8.143, 4.744, 13.394], [9.507, 0.617, 8.462], [7.537, 9.067, 9.094], [5.611, 6.534, 8.559], [2.092, 7.518, 6.326], [8.942, 9.605, 8.566], [4.738, 3.371, 6.692], [1.701, 1.148, 14.029], [9.787, 1.04, 9.963], [7.131, 2.637, 8.229], [1.788, 3.089, 7.751], [6.866, 5.694, 13.739], [5.706, 2.26, 7.462], [6.842, 6.506, 6.33], [4.633, 4.972, 15.154], [4.014, 10.343, 10.249], [0.466, 0.623, 10.953], [5.266, 5.374, 13.683], [5.185, 4.004, 12.823], [3.191, 2.653, 12.583], [3.169, 8.036, 11.15], [5.521, 6.87, 11.069], [1.347, 9.828, 10.561], [4.752, 2.414, 12.944], [10.239, 4.915, 11.35], [1.808, 2.898, 6.114], [3.081, 8.616, 6.974], [10.113, 6.688, 19.01], [2.327, 9.664, 25.266], [5.82, 3.4, 21.456], [5.828, 9.662, 25.262], [5.653, 8.663, 21.042], [0.493, 7.503, 21.183], [9.248, 8.624, 21.52], [4.078, 3.265, 24.828], [9.332, 3.431, 21.323], [4.129, 2.196, 21.144], [7.498, 6.108, 19.747], [2.107, 6.09, 21.352], [4.08, 4.734, 23.437], [7.58, 4.733, 23.446], [5.856, 4.821, 19.959], [2.336, 7.221, 25.21], [2.495, 8.625, 21.362], [0.577, 4.737, 23.449], [7.577, 3.26, 24.832], [0.594, 9.045, 19.908], [8.721, 4.215, 14.812], [9.327, 7.22, 25.217], [4.089, 7.446, 21.121], [0.583, 2.399, 21.132], [4.114, 0.693, 19.809], [4.128, 6.064, 19.711], [7.52, 3.62, 19.604], [2.331, 4.413, 25.258], [7.582, 2.008, 23.246], [6.023, 10.305, 19.729], [4.086, 7.262, 23.251], [0.57, 2.011, 23.251], [7.624, 8.929, 19.64], [5.83, 5.852, 23.734], [0.575, 9.983, 23.452], [7.581, 7.261, 23.255], [4.157, 3.513, 19.565], [4.076, 9.982, 23.445], [9.326, 4.412, 25.266], [7.595, 2.309, 21.175], [2.524, 4.715, 19.786], [4.079, 8.514, 24.838], [2.359, 10.088, 19.959], [0.577, 8.516, 24.845], [9.328, 5.853, 23.741], [2.211, 0.884, 21.564], [5.829, 1.969, 25.198], [7.578, 8.513, 24.842], [4.077, 2.008, 23.246], [9.459, 0.904, 21.616], [7.58, 9.98, 23.447], [5.829, 7.218, 25.211], [9.286, 10.056, 20.062], [0.576, 3.265, 24.836], [5.914, 0.868, 21.56], [5.829, 0.596, 23.728], [0.58, 7.263, 23.26], [9.326, 9.664, 25.27], [2.326, 0.6, 23.734], [5.825, 4.41, 25.258], [7.488, 7.528, 21.128], [4.396, 2.602, 16.799], [2.104, 10.315, 17.884], [9.438, 6.083, 21.507], [2.326, 1.973, 25.202], [9.326, 0.6, 23.735], [9.174, 4.807, 19.748], [2.331, 5.853, 23.736], [2.393, 3.369, 21.337], [9.324, 1.97, 25.209], [7.802, 7.34, 17.371], [5.814, 6.147, 21.642], [5.646, 0.914, 16.069], [0.522, 1.094, 19.442], [1.135, 4.31, 11.903], [10.056, 7.348, 15.945], [4.543, 7.339, 16.771], [7.724, 0.921, 19.751], [1.507, 6.453, 14.181], [9.34, 5.493, 12.583], [6.884, 10.533, 15.307], [9.394, 1.631, 17.336], [9.563, 9.486, 17.965], [1.204, 7.888, 15.026], [0.677, 0.918, 17.449], [4.3, 10.158, 16.273], [6.047, 0.576, 17.824], [0.156, 0.5, 14.142], [5.019, 1.814, 14.424], [5.247, 9.194, 12.239], [9.056, 4.248, 17.501], [0.385, 10.33, 15.961], [7.02, 2.6, 16.288], [5.735, 4.853, 17.815], [0.608, 4.005, 19.624], [2.814, 4.843, 17.632], [3.772, 8.753, 18.919], [1.463, 2.303, 16.872], [4.351, 4.35, 16.86], [2.82, 8.705, 15.063], [1.784, 7.761, 17.001], [3.455, 8.62, 17.033], [8.718, 3.019, 16.264], [9.427, 7.721, 17.604]]}, "run_times": ["melt and quench of 2 cells with the learned potential PET-MAD, 64 runs (176 atoms): 2,266 to 5,828 s each on 4 vCPUs (AMD EPYC, Intel Xeon).", "r²SCAN relaxation, 126 runs (176 atoms): 113 to 816 s each on 16 vCPUs (AMD EPYC, Intel Xeon).", "HSE06 single point, 4 runs (176 atoms): 574 to 992 s each on 16 vCPUs (AMD EPYC, Intel Xeon).", "r²SCAN relaxation (176 atoms): 554 s on 16 vCPUs (AMD EPYC)."]}